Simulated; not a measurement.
{"formula": "La2SeF4", "space_group": "R-3m", "property": "electronic permittivity and Born charges", "method": {"name": "HSE06 perturbation theory, with the ions held, on the structure from r²SCAN", "program": "dft", "known_error": "In our tests of HSE06 on 19 crystals without moments, the electronic permittivity was typically 2% from the measured one, and at worst 35% too low."}, "notes": ["The indices and the reflectance, at normal incidence, hold well below the gap and above the vibrations, and the polarisability is by Clausius and Mossotti's relation. A single permittivity is a mean over directions, and the single index and the reflectance follow from the mean electronic permittivity. The principal indices are listed lowest first, and the birefringence is their spread.", "Tensors have x along a and y in the plane of a and b, and a Born tensor is that of the atom at its site's listed position, with a row for each direction of the field. An element's sites are numbered in the structure's order.", "The structure's stability wasn't tested in HSE06.", "The remaining notes are on the crystal's structure and ground state.", "The gap of a halide in r²SCAN is typically 25 to 35% too narrow, by our tests."], "structure": {"cell": {"a": 4.186, "c": 23.311}, "sites": [["La", "6c", 0, 0, 0.2429], ["Se", "3a", 0, 0, 0], ["F", "6c", 0, 0, 0.1389], ["F", "6c", 0, 0, 0.4317]], "relaxed_in": "r²SCAN", "starting_structure": "a calculated one, made by putting other elements into a structure from the Materials Project or the Crystallography Open Database and relaxing it with the learned potential PET-OMat"}, "values": {"electronic_permittivity": 3.9, "refractive_index": 1.98, "principal_refractive_indices": [1.921, 2.002, 2.002], "birefringence": 0.082, "reflectance_below_the_gap": 0.107, "electronic_polarisability_Å3_per_formula_unit": 13.8, "electronic_permittivity_tensor": [[4.01, 0, 0], [0, 4.01, 0], [0, 0, 3.69]], "born_charges_e": [{"site": "La", "mean": 4.21, "tensor": [[4.22, 0, 0], [0, 4.22, 0], [0, 0, 4.18]]}, {"site": "Se", "mean": -2.12, "tensor": [[-2.26, 0, 0], [0, -2.26, 0], [0, 0, -1.83]]}, {"site": "F1", "mean": -1.56, "tensor": [[-1.17, 0, 0], [0, -1.17, 0], [0, 0, -2.35]]}, {"site": "F2", "mean": -1.59, "tensor": [[-1.92, 0, 0], [0, -1.92, 0], [0, 0, -0.91]]}]}, "ground_state": {"method": "r²SCAN", "program": "dft", "energy_above_hull_meV_per_atom": 0, "magnetic_order": "none"}, "run_times": {"this_property": ["HSE06 single point (7 atoms, 25 k-points): 6 s on 16 vCPUs (AMD EPYC).", "HSE06 DFPT permittivity and Born charges with their ground state (7 atoms, 25 k-points, further k-points of its own for the field's response): 22 s on 16 vCPUs (AMD EPYC).", "Together these used 7.5 vCPU-minutes."]}}